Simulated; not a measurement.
{"series": "A free film of a compound in the phase antipolar orthorhombic (Pbca) with (100) faces, 3 layers of cations thick, at its crystal's own lattice, bare", "what_changes": "the compound", "about": "These values are gathered from the members' own records, and the series may have further members that aren't given here. A pair of members is compared in the methods that have both. The methods disagree on it if two put it in opposite orders, each by more than any stated margin, and it's otherwise too close to tell if one is within that margin. Signs are counted likewise. A percentage is null where the mean size is within the margin. Agreement between methods doesn't show that they're right.", "quantities": [{"quantity": "the mean surface energy of its two faces, in J/m²", "methods_and_checks": ["Single points, in VASP unless another code is named, on r²SCAN+rVV10 structures that the learned potential PET-MAD searched, at 0 K with static nuclei. One-shot HSE06 is HSE06's energy and levels on r²SCAN+rVV10's orbitals, without self-consistency. r²SCAN+rVV10's bare surface energies, as means over Wulff shapes, against 17 measured on oxides, nearly all by calorimetry on powders: 28% off on average (our mark is 25%), and 7 are too large in size; the changes between them are 79% off (mark 50%), and 37 of 49 go the right way. This missed our marks. The measurements disagree too: monoclinic ZrO2 has 3.45 J/m² by its heat of solution (Radha et al., 2009), and 1.93 by that of adsorbing water (Drazin and Castro, 2015). r²SCAN+rVV10's shifts of the outer atoms, against 18 from diffraction on TiO2, Al2O3, MgO and ZnO: 64% off on average (our mark is 40%), and 12 are too large in size; 16 of 18 have the right sign. This missed our marks. A search with twice the effort, from another seed, found a lower form, by over 0.02 J/m², in 0 of 40 bare films that keep their phase. The largest gain was 0.00 J/m², or 0% of their mean surface energy. The records give the forms so found, but a film with no such start may have missed as much."], "members": [{"member": "HfO2", "note": "A film that we count as having left this phase is 0.81 J/m² lower in r²SCAN+rVV10. Any faces with which it leaves its phase are passed over, so its faces needn't be those that it has at other thicknesses. Its cut leaves two unlike faces.", "r²SCAN+rVV10": 2.693, "r²SCAN": 2.426, "PBEsol": 2.261, "LDA": 2.51, "one-shot HSE06": 2.255, "HSE06": 2.245}, {"member": "ZrO2", "note": "A film that we count as having left this phase is 0.71 J/m² lower in r²SCAN+rVV10. Any faces with which it leaves its phase are passed over, so its faces needn't be those that it has at other thicknesses. It may be partway to the polar orthorhombic (Pca2₁) phase, whose crystal, turned and evenly strained, fits its middle better than its own does: the atoms are a root-mean-square 0.24 Å off, against 0.26. Its cut leaves two unlike faces.", "r²SCAN+rVV10": 2.406, "r²SCAN": 2.16, "PBEsol": 2.012, "LDA": 2.266, "one-shot HSE06": 2.029, "HSE06": 2.026}, {"member": "Hf0.5Zr0.5O2", "note": "A film that we count as having left this phase is 0.73 J/m² lower in r²SCAN+rVV10. Any faces with which it leaves its phase are passed over, so its faces needn't be those that it has at other thicknesses. Its cut leaves two unlike faces.", "r²SCAN+rVV10": 2.511, "r²SCAN": 2.255, "PBEsol": 2.11, "LDA": 2.364, "one-shot HSE06": 2.113, "HSE06": 2.107}], "agreement": {"margin": 0.02, "all methods": {"on_each_member's_sign": {"agree": 3, "disagree": 0}, "on_each_pair's_order": {"agree": 3, "disagree": 0}}, "r²SCAN against r²SCAN+rVV10": {"on_each_member's_sign": {"agree": 3, "disagree": 0}, "on_each_pair's_order": {"agree": 3, "disagree": 0}, "mean_difference": -0.256, "mean_absolute_difference_as_percent_of_the_mean_size": 10.1, "mean_absolute_difference_in_changes_between_members_as_percent_of_their_mean_size": 7.3}, "PBEsol against r²SCAN+rVV10": {"on_each_member's_sign": {"agree": 3, "disagree": 0}, "on_each_pair's_order": {"agree": 3, "disagree": 0}, "mean_difference": -0.409, "mean_absolute_difference_as_percent_of_the_mean_size": 16.1, "mean_absolute_difference_in_changes_between_members_as_percent_of_their_mean_size": 13.2}, "LDA against r²SCAN+rVV10": {"on_each_member's_sign": {"agree": 3, "disagree": 0}, "on_each_pair's_order": {"agree": 3, "disagree": 0}, "mean_difference": -0.157, "mean_absolute_difference_as_percent_of_the_mean_size": 6.2, "mean_absolute_difference_in_changes_between_members_as_percent_of_their_mean_size": 15.0}, "one-shot HSE06 against r²SCAN+rVV10": {"on_each_member's_sign": {"agree": 3, "disagree": 0}, "on_each_pair's_order": {"agree": 3, "disagree": 0}, "mean_difference": -0.404, "mean_absolute_difference_as_percent_of_the_mean_size": 15.9, "mean_absolute_difference_in_changes_between_members_as_percent_of_their_mean_size": 21.3}, "HSE06 against r²SCAN+rVV10": {"on_each_member's_sign": {"agree": 3, "disagree": 0}, "on_each_pair's_order": {"agree": 3, "disagree": 0}, "mean_difference": -0.411, "mean_absolute_difference_as_percent_of_the_mean_size": 16.2, "mean_absolute_difference_in_changes_between_members_as_percent_of_their_mean_size": 23.7}}}, {"quantity": "the film's energy over the compound's usual crystal, in meV per cation", "methods_and_checks": ["Single points, in VASP unless another code is named, on r²SCAN+rVV10 structures that the learned potential PET-MAD searched, at 0 K with static nuclei. One-shot HSE06 is HSE06's energy and levels on r²SCAN+rVV10's orbitals, without self-consistency. r²SCAN+rVV10's bare surface energies, as means over Wulff shapes, against 17 measured on oxides, nearly all by calorimetry on powders: 28% off on average (our mark is 25%), and 7 are too large in size; the changes between them are 79% off (mark 50%), and 37 of 49 go the right way. This missed our marks. The measurements disagree too: monoclinic ZrO2 has 3.45 J/m² by its heat of solution (Radha et al., 2009), and 1.93 by that of adsorbing water (Drazin and Castro, 2015). r²SCAN+rVV10's shifts of the outer atoms, against 18 from diffraction on TiO2, Al2O3, MgO and ZnO: 64% off on average (our mark is 40%), and 12 are too large in size; 16 of 18 have the right sign. This missed our marks. A search with twice the effort, from another seed, found a lower form, by over 0.02 J/m², in 0 of 40 bare films that keep their phase. The largest gain was 0.00 J/m², or 0% of their mean surface energy. The records give the forms so found, but a film with no such start may have missed as much."], "members": [{"member": "HfO2", "note": "A film that we count as having left this phase is 0.81 J/m² lower in r²SCAN+rVV10. Any faces with which it leaves its phase are passed over, so its faces needn't be those that it has at other thicknesses. Its cut leaves two unlike faces.", "r²SCAN+rVV10": 1497.0, "r²SCAN": 1371.4, "PBEsol": 1279.3, "LDA": 1402.0, "one-shot HSE06": 1290.3, "HSE06": 1285.9}, {"member": "ZrO2", "note": "A film that we count as having left this phase is 0.71 J/m² lower in r²SCAN+rVV10. Any faces with which it leaves its phase are passed over, so its faces needn't be those that it has at other thicknesses. It may be partway to the polar orthorhombic (Pca2₁) phase, whose crystal, turned and evenly strained, fits its middle better than its own does: the atoms are a root-mean-square 0.24 Å off, against 0.26. Its cut leaves two unlike faces.", "r²SCAN+rVV10": 1360.8, "r²SCAN": 1242.6, "PBEsol": 1161.2, "LDA": 1288.2, "one-shot HSE06": 1184.5, "HSE06": 1183.1}, {"member": "Hf0.5Zr0.5O2", "note": "A film that we count as having left this phase is 0.73 J/m² lower in r²SCAN+rVV10. Any faces with which it leaves its phase are passed over, so its faces needn't be those that it has at other thicknesses. Its cut leaves two unlike faces.", "r²SCAN+rVV10": 1407.5, "r²SCAN": 1285.3, "PBEsol": 1205.2, "LDA": 1331.5, "one-shot HSE06": 1220.7, "HSE06": 1218.3}], "agreement": {"margin": 3.0, "all methods": {"on_each_member's_sign": {"agree": 3, "disagree": 0}, "on_each_pair's_order": {"agree": 3, "disagree": 0}}, "r²SCAN against r²SCAN+rVV10": {"on_each_member's_sign": {"agree": 3, "disagree": 0}, "on_each_pair's_order": {"agree": 3, "disagree": 0}, "mean_difference": -122.0, "mean_absolute_difference_as_percent_of_the_mean_size": 8.6, "mean_absolute_difference_in_changes_between_members_as_percent_of_their_mean_size": 5.4}, "PBEsol against r²SCAN+rVV10": {"on_each_member's_sign": {"agree": 3, "disagree": 0}, "on_each_pair's_order": {"agree": 3, "disagree": 0}, "mean_difference": -207.0, "mean_absolute_difference_as_percent_of_the_mean_size": 14.5, "mean_absolute_difference_in_changes_between_members_as_percent_of_their_mean_size": 13.3}, "LDA against r²SCAN+rVV10": {"on_each_member's_sign": {"agree": 3, "disagree": 0}, "on_each_pair's_order": {"agree": 3, "disagree": 0}, "mean_difference": -81.2, "mean_absolute_difference_as_percent_of_the_mean_size": 5.7, "mean_absolute_difference_in_changes_between_members_as_percent_of_their_mean_size": 16.4}, "one-shot HSE06 against r²SCAN+rVV10": {"on_each_member's_sign": {"agree": 3, "disagree": 0}, "on_each_pair's_order": {"agree": 3, "disagree": 0}, "mean_difference": -190.0, "mean_absolute_difference_as_percent_of_the_mean_size": 13.4, "mean_absolute_difference_in_changes_between_members_as_percent_of_their_mean_size": 22.3}, "HSE06 against r²SCAN+rVV10": {"on_each_member's_sign": {"agree": 3, "disagree": 0}, "on_each_pair's_order": {"agree": 3, "disagree": 0}, "mean_difference": -193.0, "mean_absolute_difference_as_percent_of_the_mean_size": 13.6, "mean_absolute_difference_in_changes_between_members_as_percent_of_their_mean_size": 24.5}}}, {"quantity": "the film's gap, in eV", "methods_and_checks": ["Single points, in VASP unless another code is named, on r²SCAN+rVV10 structures that the learned potential PET-MAD searched, at 0 K with static nuclei. One-shot HSE06 is HSE06's energy and levels on r²SCAN+rVV10's orbitals, without self-consistency. The crystals' ionisation energies in HSE06, one-shot or self-consistent, against 9 from photoemission on oxides and GaN: 7% off on average (our mark is 10%), and 3 are too large in size; the changes between them are 71% off (mark 50%), and 24 of 27 go the right way. This missed our marks. A search with twice the effort, from another seed, found a lower form, by over 0.02 J/m², in 0 of 40 bare films that keep their phase. The largest gain was 0.00 J/m², or 0% of their mean surface energy. The records give the forms so found, but a film with no such start may have missed as much. One-shot gaps are wider than self-consistent ones by 10% in TiO2, 32% in CeO2, and within 5% of them in our other compounds that had both."], "members": [{"member": "HfO2", "note": "A film that we count as having left this phase is 0.81 J/m² lower in r²SCAN+rVV10. Any faces with which it leaves its phase are passed over, so its faces needn't be those that it has at other thicknesses. Its cut leaves two unlike faces.", "r²SCAN+rVV10": 3.83, "one-shot HSE06": 4.91, "HSE06": 4.81}, {"member": "ZrO2", "note": "A film that we count as having left this phase is 0.71 J/m² lower in r²SCAN+rVV10. Any faces with which it leaves its phase are passed over, so its faces needn't be those that it has at other thicknesses. It may be partway to the polar orthorhombic (Pca2₁) phase, whose crystal, turned and evenly strained, fits its middle better than its own does: the atoms are a root-mean-square 0.24 Å off, against 0.26. Its cut leaves two unlike faces.", "r²SCAN+rVV10": 3.74, "one-shot HSE06": 4.9, "HSE06": 4.78}, {"member": "Hf0.5Zr0.5O2", "note": "A film that we count as having left this phase is 0.73 J/m² lower in r²SCAN+rVV10. Any faces with which it leaves its phase are passed over, so its faces needn't be those that it has at other thicknesses. Its cut leaves two unlike faces.", "r²SCAN+rVV10": 3.9, "one-shot HSE06": 5.08, "HSE06": 4.96}], "agreement": {"margin": 0.05, "all methods": {"on_each_member's_sign": {"agree": 3, "disagree": 0}, "on_each_pair's_order": {"agree": 2, "disagree": 0, "too_close_to_tell": 1}}, "one-shot HSE06 against r²SCAN+rVV10": {"on_each_member's_sign": {"agree": 3, "disagree": 0}, "on_each_pair's_order": {"agree": 2, "disagree": 0, "too_close_to_tell": 1}, "mean_difference": 1.14, "mean_absolute_difference_as_percent_of_the_mean_size": 29.8, "mean_absolute_difference_in_changes_between_members_as_percent_of_their_mean_size": 62.5}, "HSE06 against r²SCAN+rVV10": {"on_each_member's_sign": {"agree": 3, "disagree": 0}, "on_each_pair's_order": {"agree": 2, "disagree": 0, "too_close_to_tell": 1}, "mean_difference": 1.03, "mean_absolute_difference_as_percent_of_the_mean_size": 26.9, "mean_absolute_difference_in_changes_between_members_as_percent_of_their_mean_size": 50.0}}}, {"quantity": "the crystal's ionisation energy through the film's faces, as their mean, in eV", "methods_and_checks": ["Single points, in VASP unless another code is named, on r²SCAN+rVV10 structures that the learned potential PET-MAD searched, at 0 K with static nuclei. One-shot HSE06 is HSE06's energy and levels on r²SCAN+rVV10's orbitals, without self-consistency. The crystals' ionisation energies in HSE06, one-shot or self-consistent, against 9 from photoemission on oxides and GaN: 7% off on average (our mark is 10%), and 3 are too large in size; the changes between them are 71% off (mark 50%), and 24 of 27 go the right way. This missed our marks. A search with twice the effort, from another seed, found a lower form, by over 0.02 J/m², in 0 of 40 bare films that keep their phase. The largest gain was 0.00 J/m², or 0% of their mean surface energy. The records give the forms so found, but a film with no such start may have missed as much. One-shot gaps are wider than self-consistent ones by 10% in TiO2, 32% in CeO2, and within 5% of them in our other compounds that had both."], "members": [{"member": "HfO2", "note": "A film that we count as having left this phase is 0.81 J/m² lower in r²SCAN+rVV10. Any faces with which it leaves its phase are passed over, so its faces needn't be those that it has at other thicknesses. Its cut leaves two unlike faces.", "r²SCAN+rVV10": 7.97, "one-shot HSE06": 8.73, "HSE06": 8.72}, {"member": "ZrO2", "note": "A film that we count as having left this phase is 0.71 J/m² lower in r²SCAN+rVV10. Any faces with which it leaves its phase are passed over, so its faces needn't be those that it has at other thicknesses. It may be partway to the polar orthorhombic (Pca2₁) phase, whose crystal, turned and evenly strained, fits its middle better than its own does: the atoms are a root-mean-square 0.24 Å off, against 0.26. Its cut leaves two unlike faces.", "r²SCAN+rVV10": 7.75, "one-shot HSE06": 8.51, "HSE06": 8.52}, {"member": "Hf0.5Zr0.5O2", "note": "A film that we count as having left this phase is 0.73 J/m² lower in r²SCAN+rVV10. Any faces with which it leaves its phase are passed over, so its faces needn't be those that it has at other thicknesses. Its cut leaves two unlike faces.", "r²SCAN+rVV10": 7.83, "one-shot HSE06": 8.59, "HSE06": 8.6}], "agreement": {"margin": 0.05, "all methods": {"on_each_member's_sign": {"agree": 3, "disagree": 0}, "on_each_pair's_order": {"agree": 3, "disagree": 0}}, "one-shot HSE06 against r²SCAN+rVV10": {"on_each_member's_sign": {"agree": 3, "disagree": 0}, "on_each_pair's_order": {"agree": 3, "disagree": 0}, "mean_difference": 0.76, "mean_absolute_difference_as_percent_of_the_mean_size": 9.7, "mean_absolute_difference_in_changes_between_members_as_percent_of_their_mean_size": 0.0}, "HSE06 against r²SCAN+rVV10": {"on_each_member's_sign": {"agree": 3, "disagree": 0}, "on_each_pair's_order": {"agree": 3, "disagree": 0}, "mean_difference": 0.763, "mean_absolute_difference_as_percent_of_the_mean_size": 9.7, "mean_absolute_difference_in_changes_between_members_as_percent_of_their_mean_size": 9.1}}}, {"quantity": "the mean surface stress, in N/m", "methods_and_checks": ["Single points, in VASP unless another code is named, on r²SCAN+rVV10 structures that the learned potential PET-MAD searched, at 0 K with static nuclei. One-shot HSE06 is HSE06's energy and levels on r²SCAN+rVV10's orbitals, without self-consistency. It hasn't been checked against measurements. A search with twice the effort, from another seed, found a lower form, by over 0.02 J/m², in 0 of 40 bare films that keep their phase. The largest gain was 0.00 J/m², or 0% of their mean surface energy. The records give the forms so found, but a film with no such start may have missed as much."], "members": [{"member": "HfO2", "note": "A film that we count as having left this phase is 0.81 J/m² lower in r²SCAN+rVV10. Any faces with which it leaves its phase are passed over, so its faces needn't be those that it has at other thicknesses. Its cut leaves two unlike faces.", "r²SCAN+rVV10": -0.91}, {"member": "ZrO2", "note": "A film that we count as having left this phase is 0.71 J/m² lower in r²SCAN+rVV10. Any faces with which it leaves its phase are passed over, so its faces needn't be those that it has at other thicknesses. It may be partway to the polar orthorhombic (Pca2₁) phase, whose crystal, turned and evenly strained, fits its middle better than its own does: the atoms are a root-mean-square 0.24 Å off, against 0.26. Its cut leaves two unlike faces.", "r²SCAN+rVV10": -0.87}, {"member": "Hf0.5Zr0.5O2", "note": "A film that we count as having left this phase is 0.73 J/m² lower in r²SCAN+rVV10. Any faces with which it leaves its phase are passed over, so its faces needn't be those that it has at other thicknesses. Its cut leaves two unlike faces.", "r²SCAN+rVV10": -0.85}]}]}